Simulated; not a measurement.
{"formula": "Ni15GeSi4", "space_group": "P4/mmm", "property": "electric field gradients and quadrupole couplings", "method": {"name": "r²SCAN", "program": "our DFT code", "known_error": "In our tests on 74 crystals, none a known magnet or with a U, 83 quadrupole couplings lay typically 10% from the measured ones, but small ones can be far off, and in four salts with nearly degenerate d orbitals Fe's Mössbauer splittings were mostly 1.6 to 3 times too large."}, "notes": ["The gradients are for atoms at rest. Vzz is the tensor's principal value of largest size. A coupling is the size of eQVzz/h, for the isotope's tabulated quadrupole moment Q (Stone, IAEA, INDC(NDS)-0833, 2021). A site's number counts its element's sites in the structure's order.", "The gradients are those of the magnetic state, whose order, uneven filling of the orbitals or slight distortion can give a site a gradient or an asymmetry that the structure's symmetry forbids. Where it makes a site's atoms differ, the largest is given. An NQR line leaves out the hyperfine field of that order, which would split it."], "caution": "Some of these results are doubtful; see the notes after them.", "structure": {"cell": {"a": 3.479, "c": 17.392}, "sites": [["Ni", "1a", 0, 0, 0], ["Ni", "2e", 0, 0.5, 0.5], ["Ni", "2g", 0, 0, 0.2026], ["Ni", "2g", 0, 0, 0.4008], ["Ni", "4i", 0, 0.5, 0.1039], ["Ni", "4i", 0, 0.5, 0.3017], ["Ge", "1c", 0.5, 0.5, 0], ["Si", "2h", 0.5, 0.5, 0.2023], ["Si", "2h", 0.5, 0.5, 0.4008]], "relaxed_in": "r²SCAN", "starting_structure": "a guess, made by putting other elements into another crystal's structure, and relaxing or resizing it with learned potentials"}, "values": {"sites": {"Ni1": {"Vzz_1e21_V_per_m2": -5.13, "asymmetry": 0.0, "isotope": "61Ni", "quadrupole_coupling_size_MHz": 20.1, "highest_NQR_line_MHz": 10.0}, "Ni2": {"Vzz_1e21_V_per_m2": -5.03, "asymmetry": 0.01, "isotope": "61Ni", "quadrupole_coupling_size_MHz": 19.7, "highest_NQR_line_MHz": 9.86}, "Ni3": {"Vzz_1e21_V_per_m2": -5.07, "asymmetry": 0.0, "isotope": "61Ni", "quadrupole_coupling_size_MHz": 19.9, "highest_NQR_line_MHz": 9.93}, "Ni4": {"Vzz_1e21_V_per_m2": -5.03, "asymmetry": 0.0, "isotope": "61Ni", "quadrupole_coupling_size_MHz": 19.7, "highest_NQR_line_MHz": 9.84}, "Ni5": {"Vzz_1e21_V_per_m2": -5.11, "asymmetry": 0.0, "isotope": "61Ni", "quadrupole_coupling_size_MHz": 20.0, "highest_NQR_line_MHz": 10.0}, "Ni6": {"Vzz_1e21_V_per_m2": -5.04, "asymmetry": 0.01, "isotope": "61Ni", "quadrupole_coupling_size_MHz": 19.7, "highest_NQR_line_MHz": 9.87}, "Ge": {"Vzz_1e21_V_per_m2": 1.13, "asymmetry": 0.0, "Vzz_axis": "along c", "isotope": "73Ge", "quadrupole_coupling_size_MHz": 5.37, "highest_NQR_line_MHz": 0.894}, "Si1": {"Vzz_1e21_V_per_m2": -0.16, "asymmetry": 0.0}, "Si2": {"Vzz_1e21_V_per_m2": -0.03}}}, "ground_state": {"method": "r²SCAN", "program": "our DFT code", "energy_above_hull_meV_per_atom": 1, "magnetic_order": "ferromagnetic", "kind_of_order_is_decided_in_this_method": false}, "notes_on_the_results": {"notes": ["By Löwdin's projections, Ge's p orbital along the axis of Vzz holds 1.04 electrons, and the two across it 1.04 each on average. These counts move charge from anions to cations, so they compare only between sites with like neighbours, and to about 0.03 electron. In our tests an imbalance of under 0.2 electron followed the gradient poorly.", "The gradient at Ni1, Ni2, Ni3, Ni4, Ni5 and Ni6 is less sure than the known error says. In our repeats of gradients over 0.3 × 10²¹ V/m² that passed our other checks, our DFT code's and VASP's sizes differed by over a quarter at 17 of 48 sites of Ni and 12 of 44 of Ir, against 4% of all others.", "At Ni1, Ni2, Ni3, Ni4, Ni5, Ni6, Si1 and Si2, a coarser mesh of k-points may change the gradient by up to a quarter, or by 0.04 × 10²¹ V/m² where it is small.", "At Si2 the asymmetry comes out as 0.00. Only Vzz is given as a value, and it shows only that the gradient is near zero, since in a metal so small a one may be mostly the k-mesh's noise.", "The remaining notes are on the crystal's structure and ground state.", "The magnetic order is undecided, since the lowest states are too close to rank with confidence. DFT often gives a metal weak moments that the real one lacks, so this one's may not be real."]}, "run_times": {"this_property": ["Our DFT code, r²SCAN single point with electric field gradients, 2 runs (20 atoms, spin-polarised): 1.8 min (392 k-points) and 3.6 min (900 k-points) on 16 vCPUs.", "Our DFT code, r²SCAN single point (20 atoms, 1,024 k-points, spin-polarised): 6.0 min on 16 vCPUs (Intel Xeon).", "Together these used 3.0 vCPU-hours."]}}